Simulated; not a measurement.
{"formula": "H3O2", "space_group": "C2/c", "property": "lattice thermal conductivity", "of": {"temperature_K": 300}, "method": {"name": "the phonons' Boltzmann equation with three-phonon, four-phonon and isotope scattering, and wave-like tunnelling between branches, on forces from r²SCAN+rVV10", "program": "The DFT code, phono3py 4.13 and FourPhonon 1.3, with our own scripts for the force constants", "known_error": "In our tests near 300 K, some in PBEsol, crystals that were too anharmonic for this method or had imaginary modes came out at 0.3 to 4 times the measured value."}, "notes": ["An element's sites are numbered in the order in which the structure lists them.", "Wavevectors q are in the reciprocal axes of the conventional cell.", "The remaining notes are on the crystal's structure and ground state.", "In a crystal of molecules, the gap in r²SCAN+rVV10 was typically 35 to 45% narrower than by G₀W₀ in our tests."], "caution": "Some of these results are doubtful; see the notes after them.", "structure": {"cell": {"a": 8.556, "b": 9.246, "c": 4.324, "beta": 116.48}, "sites": [["H", "8f", 0.1069, 0.1365, 0.0758], ["H", "8f", 0.114, 0.3349, 0.6106], ["H", "8f", 0.185, 0.4735, 0.486], ["O", "8f", 0.0105, 0.1738, 0.5923], ["O", "8f", 0.1948, 0.4175, 0.6891]], "relaxed_in": "r²SCAN+rVV10", "starting_structure": "a calculated one from the Materials Cloud three-dimensional crystals database, as copied in the data set Massive Atomic Diversity"}, "values": {"conductivity_W_per_m_K": null}, "ground_state": {"method": "r²SCAN+rVV10", "program": "dft", "energy_above_hull_meV_per_atom": 103, "magnetic_order": "none"}, "notes_on_the_results": {"notes": ["The conductivity isn't settled, since the calculation gives its phonons a mean width of 14.6% of their frequencies, which is too wide for the method, whose limit is 8%. That width may be the method's error, since the crystal has stiff bonds, with phonons up to 3472 cm⁻¹, and where such bonds swing, as in a molecular ion, this method can overstate four-phonon scattering. Without four-phonon scattering, whose calculated rates are unsure once they are so high, the mean width would be 4.4%. The fitted force constants give no imaginary phonon.", "Much of the heat would pass by tunnelling between modes, which this method overestimates in a crystal of weakly bound layers, chains or molecules. The solution itself came to 1.76 W/(m K), as a mean over directions. That and the figures below may be far off, and count as no values. In our tests, crystals that were too anharmonic mostly came out at 0.4 to 0.9 times their measured conductivities, but CuI at 4 times. The force constants were fitted to the forces in 70 randomly displaced supercells, with Born charges found by perturbation theory with r²SCAN.", "By direction, the solution came to 1.74 W/(m K) along a, 1.62 along b and 1.71 along c, and its principal values are 1.60, 1.62 and 2.05. The lowest lies 29° from c. The lowest isn't settled, since much of it is tunnelling between modes, which this method overestimates across weakly bound layers or chains. The middle principal value, 1.62, may be too high, since 67% of it is tunnelling between modes, which this method overestimates across weakly bound chains or molecules.", "The heat capacity is 2.33 MJ/(m³ K). In displacements as large as classical thermal motion's, the cubic forces are 23% of the harmonic ones. The strongest bonds set that figure, which says little of a loosely held atom. Over all the modes, most of which carry little heat, the phonons' widths are on average 14.6% of their frequencies, and would be 4.4% without four-phonon scattering. Four-phonon collisions make 39% of the scattering of those that carry the heat.", "Half of the heat is carried by phonons below 69 cm⁻¹, and nine tenths below 330, in a spectrum that reaches 3472 and whose widest gap runs from 1711 to 2961. Half is carried by free paths of over 1.2 nm, in modes that hold 4.3% of the heat capacity. Half is carried by phonons that are faster than 2.1 km/s, and half by those that live longer than 0.71 ps. These medians follow whichever modes still carry the heat, so more scattering can raise them.", "By frequency, in steps of 50 cm⁻¹ from zero, the shares of the heat are 37, 22, 8, 6, 6, 7, 6 and 5%, with 3% above 400. By branch, counted from the lowest at each wavevector, the first 6 carry 20, 21, 13, 2, 2 and 2%, and the other 54 together 39%.", "These are the 8 modes with the largest shares of the heat on this mesh of 270 wavevectors, each with its number of equivalent wavevectors, its frequency, speed and lifetime, and their joint share: branch 1 at q = (1/5, 0, 0), ×2, 20 cm⁻¹, 2.8 km/s, 8.4 ps, 3.0%; branch 3 at q = (0, 0, 1/9), ×2, 38 cm⁻¹, 3.7 km/s, 3.8 ps, 2.6%; branch 2 at q = (1/5, 0, 0), ×2, 24 cm⁻¹, 2.7 km/s, 7.5 ps, 2.4%; branch 2 at q = (0, 1/3, 0), ×2, 36 cm⁻¹, 3.0 km/s, 3.0 ps, 1.9%; branch 3 at q = (1/5, 0, 0), ×2, 34 cm⁻¹, 3.6 km/s, 3.1 ps, 1.8%; branch 2 at q = (1/5, 1/3, 0), ×4, 33 cm⁻¹, 2.1 km/s, 3.4 ps, 1.6%; branch 1 at q = (1/5, 1/3, −1/9), ×4, 33 cm⁻¹, 2.6 km/s, 2.2 ps, 1.5%; branch 1 at q = (1/5, 1/3, 0), ×4, 32 cm⁻¹, 2.3 km/s, 2.5 ps, 1.5%. The modes nearest Γ also stand for the longer waves that the mesh misses, so their shares, and those of the lowest frequencies, depend on the mesh. The four-phonon rates are sampled at random, so the lifetime and share of a mode that is scattered mostly that way can be far off.", "It would be 37% higher without four-phonon scattering, the same with one isotope of each element, and the same by relaxation times, which treat every collision as resisting the flow. Tunnelling between modes gives 62% of it, or 1.1 W/(m K), which is left out of the shares of the heat above. Our own correction for the longest sound waves, which phono3py's mesh samples poorly, gives 4% of the conductivity. In grains of 100 nm, whose walls scatter every phonon, it is 1.73 W/(m K), or 98% as much. That includes 1.1 W/(m K) of tunnelling, which was calculated again with the walls' scattering added to the modes' widths. Of the heat in those grains, tunnelling aside, half is carried below 73 cm⁻¹ and nine tenths below 334, and the lowest three branches carry 52%. Tunnelling isn't calculated again for the mean values without four-phonon scattering and with one isotope of each element, but is held at 1.1 W/(m K).", "By the fitted force constants, the lowest optical mode at Γ is 71 cm⁻¹, with 92% of its kinetic energy on O (53% on O1 and 40% on O2); and the lowest mode of the waves that double the cell, at q = (1/2, 1/2, 0), is 46 cm⁻¹, with 92% of its kinetic energy on O (49% on O2 and 43% on O1). A mode can be low because its atoms are heavy, so these shares needn't show which atom is held most loosely.", "At 300 K its phonons are strongly damped. Heat then also shifts their frequencies, which is left out, and can change the value by a third or more. The widths and the four-phonon share may be too high, and the conductivity too low, since the crystal has stiff bonds, with phonons up to 3472 cm⁻¹, and where such bonds swing, as in a molecular ion, this method can overstate four-phonon scattering. Hydrogen's zero-point motion is large, and its effect on the force constants is left out. In our test, r²SCAN gave LiH 1.5 times its measured conductivity, and NaH 3 times a pressed pellet's.", "A separate calculation of its harmonic spectrum, by frozen waves, found no imaginary mode at its own wavevectors."]}, "run_times": {"this_property": ["Drawing of randomly displaced supercells: 2 s on 4 vCPUs (AMD EPYC).", "r²SCAN+rVV10 single point, 72 runs: from 4 s (60 atoms, 12 k-points) to 28 s (100 atoms, 6 k-points) on 16 vCPUs, summing to 9.7 min.", "r²SCAN+rVV10 single point, 2 runs (60 atoms, 6 k-points): 9 to 12 s each on 4 vCPUs (Intel Xeon).", "r²SCAN DFPT permittivity and Born charges with their ground state (20 atoms, 75 k-points, further k-points of its own for the field's response): 10 s on 16 vCPUs (Intel Xeon).", "phono3py and FourPhonon, phonon Boltzmann transport with three-phonon scattering and randomly sampled four-phonon processes, after a fit of force constants to given forces (20 atoms, 270 three-phonon q-points): 4.1 min on 16 vCPUs (AMD EPYC).", "Together these used 3.7 vCPU-hours."]}}